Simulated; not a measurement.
{"formula": "K2NaGeF8", "space_group": "P-1", "property": "electric field gradients and quadrupole couplings", "method": {"name": "r²SCAN", "program": "dft", "known_error": "In our tests on 74 crystals, none a known magnet or with a U, 83 quadrupole couplings lay typically 10% from the measured ones, but small ones can be far off, and in four salts with nearly degenerate d orbitals Fe's Mössbauer splittings were mostly 1.6 to 3 times too large."}, "notes": ["The gradients are for atoms at rest. Vzz is the tensor's principal value of largest size. A coupling is the size of eQVzz/h, for the isotope's tabulated quadrupole moment Q (Stone, IAEA, INDC(NDS)-0833, 2021). A site's number counts its element's sites in the structure's order.", "The gradients are those of the magnetic state, whose order, uneven filling of the orbitals or slight distortion can give a site a gradient or an asymmetry that the structure's symmetry forbids. Where it makes a site's atoms differ, the largest is given. An NQR line leaves out the hyperfine field of that order, which would split it.", "The remaining notes are on the crystal's structure and ground state.", "Where the moments lie on non-metals, the gap in r²SCAN can be far narrower than a hybrid functional's.", "r²SCAN can choose the wrong magnetic order, or give one to a crystal that really has none."], "caution": "The crystal's structure or ground state is in some doubt; see the notes after the results.", "values": {"sites": {"K": {"Vzz_1e21_V_per_m2": -2.27, "asymmetry": 0.73, "isotope": "39K", "quadrupole_coupling_size_MHz": 3.3, "highest_NQR_line_MHz": 1.79}, "Na": {"Vzz_1e21_V_per_m2": 1.47, "asymmetry": 0.74, "Vzz_axis": "at 88° to its shortest bond (to F)", "isotope": "23Na", "quadrupole_coupling_size_MHz": 3.71, "highest_NQR_line_MHz": 2.02}, "Ge": {"Vzz_1e21_V_per_m2": 2.55, "asymmetry": 0.27, "isotope": "73Ge", "quadrupole_coupling_size_MHz": 12.1, "highest_NQR_line_MHz": 2.0}, "F1": {"Vzz_1e21_V_per_m2": 13.7, "asymmetry": 0.02}, "F2": {"Vzz_1e21_V_per_m2": 25.5, "asymmetry": 0.09}, "F3": {"Vzz_1e21_V_per_m2": 12.9, "asymmetry": 0.08}, "F4": {"Vzz_1e21_V_per_m2": 13.5, "asymmetry": 0.23}}}, "structure": {"cell": {"a": 4.69, "b": 5.743, "c": 6.813, "alpha": 82.12, "beta": 71.92, "gamma": 90.91}, "sites": [["K", "2i", 0.4707, 0.4983, 0.268], ["Na", "1a", 0, 0, 0], ["Ge", "1b", 0, 0, 0.5], ["F", "2i", 0.1327, 0.7165, 0.5625], ["F", "2i", 0.0979, 0.6203, 1.0482], ["F", "2i", 0.2776, 0.046, 0.2394], ["F", "2i", 0.2471, 0.1405, 0.6108]], "relaxed_in": "r²SCAN", "starting_structure": "a calculated one from the Alexandria database"}, "ground_state": {"method": "r²SCAN", "program": "dft", "energy_above_hull_meV_per_atom": 57, "magnetic_order": "ferromagnetic", "kind_of_order_is_decided_in_this_method": false}, "notes_on_the_results": {"notes": ["The remaining notes are on the crystal's structure and ground state.", "The magnetic order is undecided, since the lowest states are too close to rank with confidence."]}, "run_times": {"this_property": ["r²SCAN single point with electric field gradients (12 atoms, 288 k-points, spin-polarised): 49 s on 16 vCPUs (Intel Xeon)."]}}